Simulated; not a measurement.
{"formula": "CsKNa2Te2", "space_group": "P4mm", "property": "refractive index and optical absorption", "method": {"name": "r²SCAN+rVV10 by independent particles, moved to HSE06's gap, without excitons, local fields, phonons or spin–orbit coupling", "program": "dft", "known_error": "In our tests on 54 crystals with direct gaps over 1.2 eV, it missed the refractive index measured below the gap by 3% on average, while Abbe numbers were about a quarter too high, and absorption near the edge was often only half the measured."}, "notes": ["If p, d or f levels of Te form a band edge, spin–orbit coupling mixes them, which can shrink the spread between polarisations.", "The onsets share the error of HSE06's gap. In our tests on 150 semiconductors to which it gave 1 to 4 eV, HSE06 missed the measured gap by 0.3 eV on average, and was up to about 1 eV too narrow in ionic ones.", "The remaining notes are on the crystal's structure and ground state.", "The gap in r²SCAN+rVV10 is typically 20 to 30% too narrow, by our tests.", "With spin–orbit coupling a gap in r²SCAN+rVV10 is usually too narrow, so it needn't be nearer the real one than the gap without."], "caution": "Some of these results are doubtful; see the notes after them.", "values": {"refractive_index_at_long_wavelengths": 2.05, "electronic_permittivity": 4.2, "refractive_index_at_589_nm": 2.19, "refractive_index_at_589_nm_by_polarisation": {"across c": 2.18, "along c": 2.2}, "birefringence_at_long_wavelengths": 0.021, "birefringence_at_589_nm": 0.024, "abbe_number": 9.2, "onset_of_direct_absorption_at_1_per_μm_eV": 2.84, "onset_above_band_gap_eV": 0.1, "onset_of_direct_absorption_at_10_per_μm_eV": 3.69, "direct_absorption_at_589_nm_per_μm": 0, "efficiency_of_an_ideal_solar_cell_0.5_μm_thick_by_direct_absorption_percent": 6.1}, "structure": {"cell": {"a": 5.17, "c": 8.372}, "sites": [["Cs", "1a", 0, 0, 0], ["K", "1b", 0.5, 0.5, 0.3107], ["Na", "2c", 0.5, 0, 0.6529], ["Te", "1a", 0, 0, 0.4427], ["Te", "1b", 0.5, 0.5, 0.8636]], "relaxed_in": "r²SCAN+rVV10", "starting_structure": "a calculated one from the Open Quantum Materials Database"}, "ground_state": {"method": "r²SCAN+rVV10", "program": "dft", "energy_above_hull_meV_per_atom": 22, "magnetic_order": "none"}, "notes_on_the_results": {"notes": ["Every transition is moved up by 0.29 eV, which makes the least direct gap 2.80 eV, as in HSE06. The band gap in HSE06 is 2.74 eV, and without phonons nothing is absorbed between the two.", "The transition across r²SCAN+rVV10's least direct gap, at Γ, is allowed: its Kane energy 2|p|²/m is 3.96 eV, as a mean over polarisations (5.9 across c and 0.00 along c). That is summed over the 2 transitions within about 0.03 eV of the lowest.", "Some polarisation reaches 1 per μm at 2.82 eV, and at 3.02 eV all of them do, a spread of 0.20 eV. By axis, it is first reached at 2.82 eV across c and 3.02 eV along c.", "Up to 10 eV, the mean ε₂, smoothed by 0.1 eV, has peaks of 9.1 at 4.6 eV and 8.0 at 5.6 eV.", "Sunlight (AM1.5G) offers 3.6 mA/cm² above the band gap of 2.74 eV, of which a film 500 nm thick on a mirror, with no reflection at its front, absorbs 2.7 by direct transitions. With only the radiative loss of a perfect absorber with that gap, a film's efficiency would be 6.1%.", "Spin–orbit coupling, which is left out, narrows the least direct gap by 0.26 eV, and may move the onsets by as much. The Abbe number would be lower, with the edge so near to blue light."]}, "run_times": {"this_property": ["HSE06 single point with band energies (6 atoms, 75 k-points, bands at 4 k-points): 16 s on 16 vCPUs (Intel Xeon).", "r²SCAN+rVV10 single point with independent-particle optics (6 atoms, 72 k-points, 73 bands, k·p interpolation between the k-points): 62 s on 4 vCPUs (Intel Xeon).", "r²SCAN+rVV10 single point with independent-particle optics (6 atoms, 72 k-points, 1 k-point for the optics, 16 empty bands): 37 s on 4 vCPUs (Intel Xeon).", "Together these used 11 vCPU-minutes."]}}